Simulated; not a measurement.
{"series": "Exchange of hydroxide, oxide or water for C₆H₆O, to give Mo(VI) with 1 × phenolate, at a net charge of q", "what_changes": "the net charge q, by protons", "about": "These values are gathered from the members' own records, and the series may have further members that aren't given here. A pair of members is compared in the methods that have both. The methods disagree on it if two put it in opposite orders, each by more than any stated margin, and it's otherwise too close to tell if one is within that margin. Signs are counted likewise. A percentage is null where the mean size is within the margin. Agreement between methods doesn't show that they're right.", "quantities": [{"quantity": "log₁₀ K of exchange, with 12 outer waters", "methods_and_checks": ["Single points in def2-TZVPD and SMD water, with any CCSD(T) in a local approximation (DLPNO) and near its basis limit, on B3LYP-D4's structures and vibrations of the lowest forms that a learned potential proposed, at 25 °C. Any CCSD(T) has ωB97M-V's outer waters. All methods share their arrangements, which scatter by about 6 kJ/mol a solute, so small differences between members may be chance. We found too few measured constants of this sort to check it. As a rough guide, this is the check of our binding constants. Against 553 binding constants that were measured, or follow from measured constants, ωB97M-V's values with 12 outer waters were 2.5 powers of ten off on average (50% of their mean size), with a mean error of +1.8.", "The local approximation can err more for a metal's oxo ions than for other species. On seven such reactions it was within 0.04 eV of canonical CCSD(T) for four, and off by 1.0, 2.2 and 2.3 powers of ten for the rest, the last being for HMnO₄'s pKa with no outer waters, which it puts at −2.0 against the canonical −4.3 (about 50% off)."], "members": [{"member": "q = 0", "note": "[MoO₂(OH)₂(H₂O)] + C₆H₆O ⇌ [MoO₂(C₆H₅O)(OH)(H₂O)₂].", "ωB97M-V": 2.4, "PBE0-D3(BJ)": 0.7, "r²SCAN-D4": 2.3, "CCSD(T)": 4.0}, {"member": "q = −1", "note": "[MoO₃(OH)]⁻ + C₆H₆O ⇌ [MoO₃(C₆H₅O)]⁻ + H₂O.", "ωB97M-V": -0.8, "PBE0-D3(BJ)": -2.1, "r²SCAN-D4": -2.0, "CCSD(T)": 0.5}, {"member": "q = −2", "note": "[MoO₄]²⁻ + C₆H₆O ⇌ [MoO₃(C₆H₅O)(OH)]²⁻.", "ωB97M-V": -5.6, "PBE0-D3(BJ)": -7.2, "r²SCAN-D4": -6.1, "CCSD(T)": -4.0}], "agreement": {"margin": 0.5, "all methods": {"on_each_member's_sign": {"agree": 2, "disagree": 0, "too_close_to_tell": 1}, "on_each_pair's_order": {"agree": 3, "disagree": 0}}, "PBE0-D3(BJ) against ωB97M-V": {"on_each_member's_sign": {"agree": 3, "disagree": 0}, "on_each_pair's_order": {"agree": 3, "disagree": 0}, "mean_difference": -1.53, "mean_absolute_difference_as_percent_of_the_mean_size": 52.3, "mean_absolute_difference_in_changes_between_members_as_percent_of_their_mean_size": 5.0}, "r²SCAN-D4 against ωB97M-V": {"on_each_member's_sign": {"agree": 3, "disagree": 0}, "on_each_pair's_order": {"agree": 3, "disagree": 0}, "mean_difference": -0.6, "mean_absolute_difference_as_percent_of_the_mean_size": 20.5, "mean_absolute_difference_in_changes_between_members_as_percent_of_their_mean_size": 13.8}, "CCSD(T) against ωB97M-V": {"on_each_member's_sign": {"agree": 2, "disagree": 0, "too_close_to_tell": 1}, "on_each_pair's_order": {"agree": 3, "disagree": 0}, "mean_difference": 1.5, "mean_absolute_difference_as_percent_of_the_mean_size": 51.1, "mean_absolute_difference_in_changes_between_members_as_percent_of_their_mean_size": 3.8}}}, {"quantity": "log₁₀ K of exchange, with no outer waters", "methods_and_checks": ["Single points in def2-TZVPD and SMD water, with any CCSD(T) in a local approximation (DLPNO) and near its basis limit, on B3LYP-D4's structures and vibrations of the lowest forms that a learned potential proposed, at 25 °C. Each species' form was chosen by ωB97M-V, allowing for outer waters, and so needn't be its lowest without them, or in another method. We found too few measured constants of this sort to check it. As a rough guide, this is the check of our binding constants. Against 553 binding constants that were measured, or follow from measured constants, ωB97M-V's values with no outer waters were 9.3 powers of ten off on average (185% of their mean size), with a mean error of +9.3.", "The local approximation can err more for a metal's oxo ions than for other species. On seven such reactions it was within 0.04 eV of canonical CCSD(T) for four, and off by 1.0, 2.2 and 2.3 powers of ten for the rest, the last being for HMnO₄'s pKa with no outer waters, which it puts at −2.0 against the canonical −4.3 (about 50% off)."], "members": [{"member": "q = 0", "note": "[MoO₂(OH)₂(H₂O)] + C₆H₆O ⇌ [MoO₂(C₆H₅O)(OH)(H₂O)₂].", "ωB97M-V": -3.1, "PBE0-D3(BJ)": -3.1, "r²SCAN-D4": -2.0, "LC-ωPBE-D3(BJ)": -3.0, "CCSD(T)": -1.6}, {"member": "q = −1", "note": "[MoO₃(OH)]⁻ + C₆H₆O ⇌ [MoO₃(C₆H₅O)]⁻ + H₂O.", "ωB97M-V": -2.4, "PBE0-D3(BJ)": -1.9, "r²SCAN-D4": -2.1, "LC-ωPBE-D3(BJ)": -2.0, "CCSD(T)": -1.1}, {"member": "q = −2", "note": "[MoO₄]²⁻ + C₆H₆O ⇌ [MoO₃(C₆H₅O)(OH)]²⁻.", "ωB97M-V": -7.9, "PBE0-D3(BJ)": -8.3, "r²SCAN-D4": -6.7, "LC-ωPBE-D3(BJ)": -8.3, "CCSD(T)": -6.3}], "agreement": {"margin": 0.5, "all methods": {"on_each_member's_sign": {"agree": 3, "disagree": 0}, "on_each_pair's_order": {"agree": 2, "disagree": 0, "too_close_to_tell": 1}}, "PBE0-D3(BJ) against ωB97M-V": {"on_each_member's_sign": {"agree": 3, "disagree": 0}, "on_each_pair's_order": {"agree": 3, "disagree": 0}, "mean_difference": 0.0333, "mean_absolute_difference_as_percent_of_the_mean_size": 6.7, "mean_absolute_difference_in_changes_between_members_as_percent_of_their_mean_size": 16.4}, "r²SCAN-D4 against ωB97M-V": {"on_each_member's_sign": {"agree": 3, "disagree": 0}, "on_each_pair's_order": {"agree": 2, "disagree": 0, "too_close_to_tell": 1}, "mean_difference": 0.867, "mean_absolute_difference_as_percent_of_the_mean_size": 19.4, "mean_absolute_difference_in_changes_between_members_as_percent_of_their_mean_size": 16.4}, "LC-ωPBE-D3(BJ) against ωB97M-V": {"on_each_member's_sign": {"agree": 3, "disagree": 0}, "on_each_pair's_order": {"agree": 3, "disagree": 0}, "mean_difference": 0.0333, "mean_absolute_difference_as_percent_of_the_mean_size": 6.7, "mean_absolute_difference_in_changes_between_members_as_percent_of_their_mean_size": 14.5}, "CCSD(T) against ωB97M-V": {"on_each_member's_sign": {"agree": 3, "disagree": 0}, "on_each_pair's_order": {"agree": 2, "disagree": 0, "too_close_to_tell": 1}, "mean_difference": 1.47, "mean_absolute_difference_as_percent_of_the_mean_size": 32.8, "mean_absolute_difference_in_changes_between_members_as_percent_of_their_mean_size": 5.5}}}, {"quantity": "the product's shortest bond from the centre to that ligand, in Å", "methods_and_checks": ["B3LYP-D4 in C-PCM water, with no outer waters. Each species' form was chosen by ωB97M-V, allowing for outer waters, and so needn't be its lowest without them, or in another method."], "members": [{"member": "q = 0", "note": "In [MoO₂(C₆H₅O)(OH)(H₂O)₂].", "B3LYP-D4": 1.933}, {"member": "q = −1", "note": "In [MoO₃(C₆H₅O)]⁻.", "B3LYP-D4": 1.917}, {"member": "q = −2", "note": "In [MoO₃(C₆H₅O)(OH)]²⁻.", "B3LYP-D4": 2.232}]}]}